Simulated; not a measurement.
{"property": "binding of a point defect to a dislocation", "host": "Si", "host_structure": "diamond-cubic", "dislocation": "perfect 60° dislocation", "burgers_vector": "1/2⟨110⟩, 3.85 Å long", "line": "⟨110⟩", "glide_plane": "{111}", "form": "glide set, with a 5/7 ring and its core atoms paired along the line (rings as seen along the line)", "defect": "Ni in place of Si", "series": ["Substitutes for Si, and its vacancy, at the perfect 60° dislocation (glide set) in Si, by defect", "Ni in place of Si at the dislocations of Si, by dislocation", "Substitutional Ni at the perfect 60° dislocation (glide set) in diamond-cubic elements, by host"], "definition": "The defect's energy in the perfect crystal less that at its best place found at the core, each over the same cell without it, so that a positive value means attraction. The defect is defined by the atoms added and removed, and may take any shape. The main value has the Fermi level at the middle of each method's own gap, and on each side the charge that HSE06 makes stable there, among those found. The cores' own bands keep their filling.", "cell": "A periodic cell of 576 atoms, 15.4 Å long along the line, has two straight dislocations of opposite sign. Each lies 18 Å from the nearest other, and the cell was strained to cancel its mean stress, except along the line. They were begun undissociated, and the cell is too small for widely split partials. One dislocation takes the defect.", "method": "Plane-wave PAW DFT in our DFT code, at 0 K, with no vibrations or spin–orbit coupling. Every run has a cutoff of 330 eV (the middle of its fade, and below the program's default for many elements) and Gaussian smearing of 0.01 eV. r²SCAN relaxed the structures, at its own lattice. The values in HSE06 and a dielectric-dependent r²SCAN hybrid (8.5% exact exchange, which is 1/ε∞ in r²SCAN) are single points on those. Each supercell's energy follows our DFT code's search for lower electronic states, magnetic ones included. The reference is a perfect supercell of 576 atoms with the same length along the line. Forces are under 0.02 eV/Å, at the k-point (¼, ¼, ¼). Charged cells have Kumagai and Oba's correction, with r²SCAN's static permittivity (a mean of 11.7), and the two cells are aligned by the potential at the atoms farthest from the cores. A charge counts only where our own test finds its carriers bound to the defect, and not spread through the cell or along a core. A carrier that only a hybrid's own relaxation would trap is missed.", "search": "At the core the learned potential PET-OMat made 79 relaxations, from unlike sites and from random leaps. At each charge of the main search another learned potential relaxed 59 starts. DFT relaxed 11 structures: the lowest of those and some sites picked for their strain or bonding, and at other charges its own lowest and some with a bond opened. The perfect crystal was searched likewise, with 11 in DFT.", "known_errors": "This kind of calculation missed its small check against measurements. In Si, r²SCAN binds neutral O 44% and neutral B 90% more strongly than measured, and neutral Au 53% more weakly, though measurements average over sites. A weaker check of sites, mostly against images of nitride alloys, passed with 9 of 10: in eight cases in GaN, AlN and diamond (four from one experiment) r²SCAN puts the solute on the observed side of the core, as its size alone would, and in GaN it picks the dislocation that gathers more Al, but not the one that gathers more Mg. Binding energies in other hosts, and the charge levels, are unchecked. In 15 repeats, a cell with 1.8 times the atoms changed r²SCAN's binding by 0.025 eV (3%) on average, and by up to 0.08 eV (20%) for a charged dopant in GaAs. In 5, a longer line changed it by 0.016 eV (1%) on average. In 29 random cases, two searches from different seeds, one twice as wide and neither with exchanges of atoms, gave main values within 0.05 eV in 25. For a vacancy and an interstitial in SiC they differed by 0.6 and 0.7 eV (19 and 66%). In 6 cases the energy at some charge differed by over 0.1 eV, so the other charges and the levels are less sure. On 67 bindings in 14 semiconductors, r²SCAN in VASP differed by 0.024 eV (2%) on average, and at most by 0.18 eV (43%), for Cu in InP. That leaves out five in which VASP ended in another spin state, and those in which it gave no value. In 58 tests of r²SCAN, PBEsol and RPBE on small cells, these settings gave forces within 0.5% of those at 600 eV with the default cores.", "doubts": ["Some of these results are doubtful; see the notes after them."], "charge": {"at_the_core": 0, "in_the_perfect_crystal": -1}, "binding_energy_eV": {"r²SCAN": 1.97, "HSE06": 2.22, "dielectric-dependent r²SCAN hybrid": 2.03}, "agreement": "All find attraction. They span 0.25 eV, or 12% of their mean size.", "by_charge": {"+2": {"r²SCAN at the core": "leaves holes in a band", "r²SCAN in the perfect crystal": "4 Si at 2.27 Å, 0.0 μB, and metastable, as freeing carriers to a band gains 0.09 eV"}, "+1": {"r²SCAN at the core": "not calculated", "r²SCAN in the perfect crystal": "4 Si at 2.26–2.27 Å, 1.0 μB"}, "0": {"r²SCAN at the core": "4 Si at 2.21–2.26 Å, 0.0 μB", "r²SCAN in the perfect crystal": "4 Si at 2.23–2.26 Å, 0.0 μB", "binding_eV": {"r²SCAN": 1.94, "HSE06": 2.22}}, "−1": {"r²SCAN at the core": "not calculated", "r²SCAN in the perfect crystal": "4 Si at 2.25 Å, 3.0 μB"}, "−2": {"r²SCAN at the core": "leaves electrons in a band", "r²SCAN in the perfect crystal": "4 Si at 2.22–2.23 Å, 2.0 μB, and metastable, as freeing carriers to a band gains 0.14 eV"}}, "charge_levels": {"about": "Transitions between the charges that count, in eV above the perfect crystal's valence edge, so with no shallow, hydrogen-like ones. HSE06 has only the charges that r²SCAN makes stable in or near its gap, at the core or in the crystal. The core's are given only within the window in which the clean core stays neutral, as judged by the clean array's bands and by opening a bond to trap two carriers.", "r²SCAN": {"crystal's_gap": 0.77, "in_the_perfect_crystal": {"+1/0": 0.09, "0/−1": 0.42}, "window": [0.21, 0.34], "at_the_core": "none found", "binding_eV_with_the_Fermi_level_at_the_window's_ends": [1.94, 1.94]}, "HSE06": {"crystal's_gap": 1.15, "in_the_perfect_crystal": {"+1/0": 0.12, "0/−1": 0.57, "−1/−2": 1.09}, "window": [0.23, 0.73], "at_the_core": "none found", "binding_eV_with_the_Fermi_level_at_the_window's_ends": [2.22, 2.06]}}, "by_place": {"about": "r²SCAN's binding at each unlike place that it relaxed, with the charge 0 there and in the perfect crystal. It leaves out 1 where the defect didn't hold that charge or the other dislocation changed, which may be lower.", "columns": ["x from the core's middle (Å)", "y", "the clean site's volume (% over the crystal's)", "nearest atoms", "binding (eV)"], "rows": [[-1.0, 2.4, -0.3, "4 Si at 2.21–2.26 Å", 1.94], [-1.5, 3.3, -5.9, "5 Si at 2.19–2.53 Å", 1.75], [-1.5, 3.2, -9.1, "6 Si at 2.14–2.63 Å", 1.64], [-0.8, 0.7, 2.6, "4 Si at 2.21–2.31 Å", 1.52], [-9.8, 8.6, 0.2, "4 Si at 2.25–2.26 Å, with 2 μB, for 0 in the crystal", 0.09, "between the dislocations"]]}, "structures_in_r²SCAN": {"about": "Of the main states. Atoms are given in Å from the guest, with z along the line, and at the core y normal to {111}. The crystal's nearest neighbours are 2.36 Å apart. A Löwdin charge depends on its basis, and suits only a comparison of the two places.", "clean_core": {"period_ang": 7.7, "in_7.70_ang_of_line": {"rings_of_3_4_5_or_7_atoms": {"5": 5, "7": 6}, "atoms_without_their_four_usual_neighbours": {}}, "shortest_and_longest_bonds_ang": {"Si–Si": [2.28, 2.54]}, "least_and_greatest_bond_angle_deg": [91, 138]}, "at_the_core": {"ang_from_the_core's_middle": 2.6, "side": "the extra half-plane's (compressed)", "clean_site's_Voronoi_volume_percent_over_the_crystal's": -0.3, "clean_site's_neighbours": {"Si": 4}, "electron's_potential_energy_at_the_clean_site_over_the_far_atoms'_eV": 0.26, "nearest_atoms": "4 Si at 2.21–2.26 Å", "ang_off_its_site": 0.24, "host_atoms_that_moved_over_0.3_bonds": 0, "Lowdin_charge_e": 0.49, "moment_added_to_the_cell_muB": 0.0, "atoms": ["Ni 0.00 0.00 0.00", "Si -0.93 0.84 1.82", "Si 1.88 0.99 -0.65", "Si -0.70 1.06 -1.86", "Si 0.38 -1.74 1.40", "Si 2.99 0.24 1.27", "Si -2.84 0.09 -1.73", "Si -1.36 -3.02 0.49", "Si 2.64 -2.05 0.99", "Si -3.05 -0.02 2.05", "Si -2.48 -2.24 -1.52", "Si -1.06 3.19 1.74", "Si -0.02 0.34 3.87", "Si 2.14 3.28 -0.45", "Si 0.04 0.43 -3.96", "Si 3.09 0.19 -2.54", "Si -1.05 3.34 -2.05", "Si 2.11 1.06 3.32", "Si -4.11 0.81 0.11"]}, "in_the_perfect_crystal": {"nearest_atoms": "4 Si at 2.25 Å", "ang_off_its_site": 0.0, "host_atoms_that_moved_over_0.3_bonds": 0, "Lowdin_charge_e": 0.61, "moment_added_to_the_cell_muB": 3.0, "guest's_Hirshfeld_moment_muB": 1.0, "charge_correction_eV": 0.07, "atoms": ["Ni 0.00 0.00 0.00", "Si 0.00 2.25 0.00", "Si 1.06 -0.75 -1.84", "Si 1.06 -0.75 1.84", "Si -2.12 -0.75 0.00", "Si -1.10 3.12 -1.90", "Si 3.30 -0.01 -1.92", "Si -3.31 -0.01 -1.90", "Si 3.30 -0.01 1.92", "Si -1.10 3.13 1.90", "Si -3.31 -0.01 1.90", "Si 2.19 3.13 0.00", "Si 1.11 -3.11 -1.92", "Si 1.11 -3.11 1.92", "Si 0.01 -0.01 3.82", "Si -2.22 -3.11 0.00", "Si 0.01 -0.01 -3.82"]}}, "notes_on_the_results": {"doubts": ["In r²SCAN the clean cell would itself take up charge at that Fermi level, so the neutral line isn't the true reference there."]}, "run_times": ["r²SCAN relaxation of the host alone in the dipole's cell, with a search for lower electronic states, in our DFT code (576 atoms): 521 s on 32 vCPUs (Intel Xeon).", "a search of a defect's sites and shapes, with the learned potential PET-OMat, 2 runs (576 atoms): 108 to 523 s each on 16 vCPUs (AMD EPYC).", "r²SCAN relaxation of the defect in the dipole's cell, with a search for lower electronic states, in our DFT code, 11 runs (576 atoms): 49 to 68 s each on one H100.", "relaxations with a learned potential, and not DFT, 8 runs (576 atoms): 5 to 12 s each on one shared H100.", "HSE06 single point of the defect in the dipole's cell, with a search for lower electronic states, in our DFT code (576 atoms): 79 s on one H100.", "HSE06 single point of the host alone in the dipole's cell, with a search for lower electronic states, in our DFT code (576 atoms): 46 s on one H200.", "r²SCAN relaxation of carriers that the clean core traps, in the dipole's cell, with a search for lower electronic states, in our DFT code, 2 runs (576 atoms): 480 to 506 s each on 32 vCPUs (AMD EPYC).", "dielectric-dependent r²SCAN hybrid single point of the defect in the dipole's cell, with a search for lower electronic states, in our DFT code (576 atoms): 79 s on one H100.", "dielectric-dependent r²SCAN hybrid single point of the host alone in the dipole's cell, with a search for lower electronic states, in our DFT code (576 atoms): 60 s on one H200.", "r²SCAN relaxation of the host alone in the perfect supercell, with a search for lower electronic states, in our DFT code (576 atoms): 321 s on 32 vCPUs (AMD EPYC).", "r²SCAN relaxation of the defect in the perfect supercell, with a search for lower electronic states, in our DFT code, 11 runs (576 atoms): 51 to 112 s each on one H100.", "HSE06 single point of the defect in the perfect supercell, with a search for lower electronic states, in our DFT code, 5 runs (576 atoms): 77 to 140 s each on one H100.", "HSE06 single point of the host alone in the perfect supercell, with a search for lower electronic states, in our DFT code (576 atoms): 47 s on one H100.", "dielectric-dependent r²SCAN hybrid single point of the defect in the perfect supercell, with a search for lower electronic states, in our DFT code (576 atoms): 77 s on one H100.", "dielectric-dependent r²SCAN hybrid single point of the host alone in the perfect supercell, with a search for lower electronic states, in our DFT code (576 atoms): 56 s on one H200."]}